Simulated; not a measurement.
{"formula": "NaLaGa4S8", "space_group": "Fddd", "property": "point defect", "of": {"defect": "Si on Ga's site", "site": ["Ga", "32h", 0.1244, 0.2612, 0.7522]}, "method": {"name": "HSE06 supercell at one k-point, with the atoms held where r²SCAN left them after a search in PBEsol, and corrected for its size", "program": "VASP 6.6.1, with our DFT code for the band gap and the permittivities, and pydefect 0.10.1 for the correction"}, "notes": ["Charges from +1 to −1 were calculated, in a supercell of 56 atoms whose images lie 11.9 Å apart. There, at one mean-value k-point, away from Γ, VASP relaxed twelve defect structures with PBEsol, and then, with r²SCAN, the best at each charge that the defect held. A relaxation stops, often at its first step in the second functional, once it is predicted to gain under 4 meV more in the first or 8 meV in the second, and that gain is counted. One that runs out of steps may have up to 50 meV left. The size correction (after Kumagai and Oba) uses a static permittivity of 9.1 to 11.0 by axis. Of two sites it is on the one that is lowest at a charge of +1, by 0.01 eV in PBEsol. Its other charges were started only there, and on another site its levels may differ.", "Only the nearest neighbours are listed, so longer bonds may be left out.", "The remaining notes are on the crystal's structure and ground state.", "The gap in r²SCAN is typically 20 to 30% too narrow, by our tests."], "caution": "Some of these results are doubtful; see the notes after them.", "values": {"host_band_gap_eV": 3.22, "stable_charges": [1, 0, -1], "further_charges_may_be_stable": true, "transition_levels": [{"charges": "+1/0", "above_valence_band_eV": 3.13, "below_conduction_band_eV": 0.1, "kind": "shallow donor"}, {"charges": "0/-1", "above_valence_band_eV": 3.19, "below_conduction_band_eV": 0.03}]}, "structure": {"origin_choice": 2, "cell": {"a": 12.205, "b": 20.365, "c": 20.518}, "sites": [["Na", "16g", 0.125, 0.125, 0.3719], ["La", "8a", 0.125, 0.125, 0.125], ["La", "8b", 0.125, 0.125, 0.625], ["Ga", "32h", 0.0855, 0.3047, 0.2501], ["Ga", "32h", 0.1244, 0.2612, 0.7522], ["S", "32h", 0.0034, 0.3438, 0.4974], ["S", "32h", 0.0022, 0.0016, 0.0838], ["S", "32h", 0.0042, 0.0019, 0.5834], ["S", "32h", 0.0149, 0.0802, 0.751]], "relaxed_in": "r²SCAN", "starting_structure": "a calculated one from the Materials Project"}, "ground_state": {"method": "r²SCAN", "program": "our DFT code", "energy_above_hull_meV_per_atom": 0, "magnetic_order": "none"}, "notes_on_the_results": {"notes": ["VASP then ran HSE06 on four of the defect's structures and on the perfect cell, with the atoms held. Those are the states that were stable in r²SCAN or might become so, and the hybrid hasn't tested any other charge. The valence-band top is the perfect cell's highest level, moved by r²SCAN's step from its k-point to the true top, and the gap of 3.2 eV is HSE06's by our DFT code.", "As the Fermi level rises through the gap, the defect's charge goes from +1 to 0, then −1. (+1/0) is shallow: no deeper state of its electron was found, and a hydrogen-like model with a calculated band mass of 0.73 free-electron masses binds it by roughly 0.095 eV. (0/−1) lies 3.19 eV above the valence-band top and 0.03 eV below the conduction-band bottom.", "Counting from the valence-band top, the study from r²SCAN's energies, in the same gap, has (+1/0) at 3.00 eV. That study's energy at a charge of 0 isn't plain r²SCAN's, whose self-interaction tends to spread a carrier. The trapped electron's energy is taken from its orbital, as calculated in the same structure without that carrier. Not all of that study's levels are settled.", "At a charge of +1, it has 4 S at 2.12 to 2.15 Å, where Ga had 4 S at 2.25 to 2.30 Å. At a charge of −1, it has 3 S at 2.31 to 2.38 Å, where Ga had 4 S at 2.25 to 2.30 Å (of which 1 S is now 2.85 Å away), and lies 0.5 Å off the site, and one S atom has moved 0.9 Å away from the defect's site.", "Much of the conduction-band bottom lies on La, whose 4f levels r²SCAN misplaces, so the defect's levels are less sure than usual.", "These further numbers aren't settled. Another state at a charge of 0 isn't counted, since a carrier has a wide orbital, which in so small a cell gains too much by exchange with itself. If it is counted, then by HSE06's own states, at +1, 0 and −1, the metastable (+1/0) lies 0.04 eV below the conduction-band bottom. The energy of so spread an electron depends on the cell. At its one k-point, the perfect crystal's lowest empty level lies 0.35 eV above the conduction-band bottom, and the electron gains up to 0.10 eV by exchange with itself.", "No starting structure put a second electron into the first one's distortion, so a state with two may lie lower than any here, which would deepen its level or add one.", "A shallow level's depth isn't the hybrid's own, since the model takes its mass and permittivity from the study in r²SCAN. The level (0/−1) lies so near the conduction-band bottom that the charge −1 may not be stable. HSE06 often makes so wide a gap too narrow, by a few tenths of an eV or, in the widest, by over 2 eV, so levels may lie further from one edge or both than is given, and one just inside the true gap may be missed."], "on_the_method": {"known_error": "Twenty donors' levels were 0.13 eV from measured ones on average, but the eight deeper than 0.1 eV were 0.3 off and the worst 1.2."}}, "run_times": {"this_property": ["Our DFT code, r²SCAN single point (56 atoms, 2×2×2 k-mesh): 27 s on 4 vCPUs (AMD EPYC).", "Our DFT code, HSE06 single point (56 atoms, 4 k-points): 2.7 min on 32 vCPUs (Intel Xeon).", "Our DFT code, r²SCAN single point with band energies (56 atoms, 3×3×3 k-mesh, bands at 4 k-points): 14 s on 16 vCPUs (AMD EPYC).", "Our DFT code, r²SCAN DFPT Γ-point phonons, permittivity and Born charges with their ground state (56 atoms, 16 k-points, further k-points of its own for the field's response): 8.1 min on 16 vCPUs (AMD EPYC).", "pydefect, finite-size charge corrections, 19 runs: 1 to 3 s each on 4 vCPUs (AMD EPYC), summing to 42 s.", "Its runs, timed or not, include those on the perfect crystal, and the semilocal search for the defect's structures."]}}